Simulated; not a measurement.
{"formula": "C10H8F3NO3S", "space_group": "P2_1", "property": "Bader charges", "method": {"name": "r²SCAN+rVV10, with Bader's analysis of the density", "program": "our DFT code", "known_error": "In our tests on over 100 crystals, our DFT code's and VASP's mean charges of an element differed by 0.01 e in the median, and by about 0.3 e at most, in perchlorates, where our DFT code's match a calculation with all the electrons."}, "notes": ["Sites are numbered by element in the order of the structure's list, and are given only where an element's atoms differ by 0.05 e or more.", "A Bader charge is not an oxidation state: in a salt it's usually smaller, and in an alloy it also counts how the atoms share the space.", "Our own script averages the atoms' charges, and gives any maximum of the density on a bond between two like atoms of a non-metal or metalloid to those atoms.", "The remaining notes are on the crystal's structure and ground state.", "In a crystal of molecules, the gap in r²SCAN+rVV10 was typically 35 to 45% narrower than by G₀W₀ in our tests."], "structure": {"cell": {"a": 7.708, "b": 7.844, "c": 8.692, "beta": 98.23}, "sites": [["C", "2a", 0.0015, 0, 0.1502], ["C", "2a", 0.0839, 0.4086, 0.6126], ["C", "2a", 0.1366, 0.6181, 0.7937], ["C", "2a", 0.1498, 0.0945, 0.093], ["C", "2a", 0.1817, 0.0694, 0.9407], ["C", "2a", 0.2518, 0.2115, 0.187], ["C", "2a", 0.3109, 0.1622, 0.8814], ["C", "2a", 0.3622, 0.7923, 0.4209], ["C", "2a", 0.382, 0.303, 0.1281], ["C", "2a", 0.4114, 0.2801, 0.9753], ["H", "2a", 0.0601, 0.4147, 0.9411], ["H", "2a", 0.0771, 0.7369, 0.7475], ["H", "2a", 0.1033, 0.9772, 0.8683], ["H", "2a", 0.2297, 0.2315, 0.3061], ["H", "2a", 0.248, 0.6409, 0.8828], ["H", "2a", 0.3325, 0.143, 0.7619], ["H", "2a", 0.4597, 0.3949, 0.2012], ["H", "2a", 0.5124, 0.3528, 0.9303], ["O", "2a", 0.0959, 0.3189, 0.5015], ["O", "2a", 0.1982, 0.5304, 0.6652], ["O", "2a", 0.2115, 0.6872, 0.1453], ["N", "2a", 0.0491, 0.9014, 0.2956], ["S", "2a", 0.1569, 0.7091, 0.2992], ["F", "2a", 0.3242, 0.8634, 0.5513], ["F", "2a", 0.4414, 0.9051, 0.3415], ["F", "2a", 0.4698, 0.6606, 0.4566]], "relaxed_in": "r²SCAN+rVV10", "starting_structure": "a measured one from the Crystallography Open Database"}, "values": {"mean_charges_e": {"C": 0.45, "H": 0.08, "O": -1.23, "N": -1.25, "S": 1.83, "F": -0.67}, "charges_of_unlike_sites_e": {"C1": 0.34, "C2": 2.13, "C3": 0.43, "C4": -0.02, "C5": -0.05, "C6": -0.05, "C7": -0.05, "C8": 1.87, "C9": -0.03, "C10": -0.04, "H1": 0.07, "H2": 0.08, "H3": 0.04, "H4": 0.1, "H5": 0.11, "H6": 0.06, "H7": 0.06, "H8": 0.08, "O1": -1.26, "O2": -1.12, "O3": -1.31}, "mean_basin_volumes_Å3": {"C": 8.7, "H": 6.1, "O": 16.9, "N": 11.1, "S": 14.8, "F": 14.7}}, "ground_state": {"method": "r²SCAN+rVV10", "program": "our DFT code", "energy_above_hull_meV_per_atom": 323, "magnetic_order": "none"}, "notes_on_the_results": {"notes": ["The remaining notes are on the crystal's structure and ground state.", "Its volume ends 7% smaller than in the measured structure from which it began. The calculation leaves out thermal and zero-point expansion."]}, "run_times": {"this_property": ["Our DFT code, r²SCAN+rVV10 single point with Bader charges (52 atoms, 80 k-points): 44 s on 16 vCPUs (AMD EPYC)."]}}